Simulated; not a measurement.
{"formula": "Hf2InC", "space_group": "P6_3/mmc", "property": "relaxed structure and ground state", "method": {"name": "B3LYP", "program": "dft", "in_general": "The crystal is relaxed with density functional theory in a plane-wave PAW code, using B3LYP, a hybrid functional that was fitted to molecules, with a fifth of exact exchange, with spin. DFT starts from a learned potential's guess (PET-MAD or PET-OMat) where that lies near the starting structure, and from the starting structure too where the guess goes far. A few collinear magnetic orders are tried wherever a moment survives, and the relaxation keeps the starting symmetry unless such an order lowers it. All this is at 0 K, for perfectly ordered crystals, without zero-point energy, spin–orbit coupling, a Hubbard U or long-range dispersion forces. Here r²SCAN relaxes each crystal first and searches its magnetic orders. B3LYP then relaxes it again on a coarser k-mesh, and its energy is corrected to the usual mesh by the change that r²SCAN shows between the two. In HSE06, where we tested it, that leaves an error of about 2 meV per atom in an insulator, and up to 20 in a metal. Where both functionals give a crystal no moments and a gap of over 0.15 eV, and r²SCAN shows that the coarser mesh displaces its structure, that is corrected in the same way."}, "notes": ["B3LYP began from r²SCAN's result, and ran on a coarser k-mesh. Its energy is corrected to the usual mesh by the change that r²SCAN shows between the two, which in a metal leaves it uncertain by 5 to 20 meV per atom."], "structure": {"cell": {"a": 3.353, "c": 14.887}, "sites": [["Hf", "4f", "1/3", "2/3", 0.5818], ["In", "2c", "1/3", "2/3", 0.25], ["C", "2a", 0, 0, 0]], "relaxed_in": "B3LYP", "starting_structure": "a calculated one from the Materials Project", "before_relaxation": {"space_group": "P6_3/mmc", "cell": {"a": 3.31, "c": 14.773}, "sites": [["Hf", "4f", "1/3", "2/3", 0.5823], ["In", "2c", "1/3", "2/3", 0.25], ["C", "2a", 0, 0, 0]]}}, "values": {"volume_Å3_per_atom": 18.12, "density_g_per_cm3": 11.08, "formation_energy_eV_per_atom": -0.739, "band_gap_eV": 0.0, "magnetic_order": "none"}, "notes_on_the_results": {"notes": ["Relaxed Hf₂InC: space group P6_3/mmc, 8 atoms in the primitive cell, 18.12 Å³ per atom, 11.08 g/cm³", "Neighbours: Hf has 3 C at 2.29 Å, 9 Hf (3 at 3.11 and 6 at 3.35 Å) and 3 In at 3.17 Å. In has 6 Hf at 3.17 Å and 6 In at 3.35 Å [anticuboctahedron]. C has 6 Hf at 2.29 Å [CHf₆ octahedron, angles 86 to 94°].", "Formation energy: −0.739 eV per atom, from hcp Hf (space group P6_3/mmc), tetragonal In (space group I4/mmm) and graphite (space group P6_3/mmc).", "Magnetism: no moments. No lower state with moments came from a search in r²SCAN.", "r²SCAN had relaxed the crystal to 17.58 Å³ per atom.", "Band gap (B3LYP): none, so it is a metal."]}, "run_times": {"this_calculation": ["r²SCAN single point, 7 runs (8 atoms): from 6 s (98 k-points, spin-polarised) to 21 s (900 k-points) on 4 vCPUs, summing to 90 s.", "r²SCAN relaxation (8 atoms, 363 k-points, 5 steps): 19 s on 4 vCPUs (AMD EPYC).", "B3LYP relaxation (8 atoms, 128 k-points, 6 steps): 4.2 min on 16 vCPUs (Intel Xeon).", "Together these used 74 vCPU-minutes."]}}